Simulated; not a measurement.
{"formula": "ScPd9Cu2", "space_group": "P4/mmm", "property": "Bader charges", "method": {"name": "r²SCAN, with Bader's analysis of the density", "program": "our DFT code", "known_error": "In our tests on over 100 crystals, our DFT code's and VASP's mean charges of an element differed by 0.01 e in the median, and by about 0.3 e at most, in perchlorates, where our DFT code's match a calculation with all the electrons."}, "notes": ["Sites are numbered by element in the order of the structure's list, and are given only where an element's atoms differ by 0.05 e or more.", "A Bader charge is not an oxidation state: in a salt it's usually smaller, and in an alloy it also counts how the atoms share the space.", "Our own script averages the atoms' charges, and gives any maximum of the density on a bond between two like atoms of a non-metal or metalloid to those atoms.", "Electrons between the atoms, as in an electride, count as an atom's unless the density has a maximum there."], "values": {"mean_charges_e": {"Sc": 1.67, "Pd": -0.25, "Cu": 0.31}, "charges_of_unlike_sites_e": {"Pd1": -0.53, "Pd2": -0.12, "Pd3": -0.12, "Pd4": -0.32}, "mean_basin_volumes_Å3": {"Sc": 9.7, "Pd": 16.0, "Cu": 11.3}}, "structure": {"cell": {"a": 3.897, "c": 11.595}, "sites": [["Sc", "1a", 0, 0, 0], ["Pd", "1c", 0.5, 0.5, 0], ["Pd", "2e", 0, 0.5, 0.5], ["Pd", "2h", 0.5, 0.5, 0.3367], ["Pd", "4i", 0, 0.5, 0.1741], ["Cu", "2g", 0, 0, 0.3395]], "relaxed_in": "r²SCAN", "starting_structure": "a calculated one from the Alexandria database"}, "ground_state": {"method": "r²SCAN", "program": "our DFT code", "energy_above_hull_meV_per_atom": 25, "magnetic_order": "none"}, "run_times": {"this_property": ["Our DFT code, r²SCAN single point with Bader charges (12 atoms, 486 k-points): 50 s on 4 vCPUs (Intel Xeon)."]}}